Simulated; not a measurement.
{"formula": "K5CoO2Te", "space_group": "P4/mmm", "property": "band gap", "method": {"name": "HSE06, without phonons or spin–orbit coupling, but for the values that name the coupling", "program": "dft", "known_error": "In our tests on 44 magnetic insulators of 3d metals, HSE06 missed the measured gap, mostly an edge of absorption, by 0.7 eV on average, and was usually too wide."}, "notes": ["Whether the gap is direct is judged in the zone of the magnetic cell, which is twice as large as the crystal's primitive cell and folds its bands.", "That is with the moments along c, and is only an estimate, since a magnet's band edges may be other states in the two methods.", "The remaining notes are on the crystal's structure and ground state.", "r²SCAN+rVV10 can choose the wrong magnetic order, or give one to a crystal that really has none."], "structure": {"cell": {"a": 5.363, "c": 8.81}, "sites": [["K", "1a", 0, 0, 0], ["K", "4i", 0, 0.5, 0.2733], ["Co", "1b", 0, 0, 0.5], ["O", "2g", 0, 0, 0.3031], ["Te", "1c", 0.5, 0.5, 0]], "relaxed_in": "r²SCAN+rVV10", "starting_structure": "a calculated one, made by putting other elements into a structure from the Materials Project or the Crystallography Open Database and relaxing it with the learned potential PET-OMat"}, "values": {"band_gap_eV": 2.23, "gap_type": "direct", "least_direct_gap_eV": 2.23, "band_gap_with_spin_orbit_eV": 2.2}, "ground_state": {"method": "r²SCAN+rVV10", "program": "dft", "energy_above_hull_meV_per_atom": 0, "band_gap_eV": 0.73, "band_gap_with_spin_orbit_eV": 0.7, "magnetic_order": "antiferromagnetic"}, "notes_on_the_results": {"notes": ["The gap with spin–orbit coupling is HSE06's, less the 0.03 eV that the coupling takes from the gap in r²SCAN+rVV10 on this structure."]}, "run_times": {"this_property": ["HSE06 single point with band energies (18 atoms, 16 k-points, bands at 2 k-points, spin-polarised): 34 s on 16 vCPUs (AMD EPYC)."]}}